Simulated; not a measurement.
{"formula": "La3Ni2Zn2", "space_group": "C2/m", "property": "electric field gradients and quadrupole couplings", "method": {"name": "r²SCAN", "program": "our DFT code", "known_error": "In our tests on 74 crystals, 83 quadrupole couplings of various elements lay typically 10% from the measured ones, and within 25% four times in five, though small ones can be far off."}, "notes": ["The gradients are for atoms at rest. Vzz is the tensor's principal value of largest size. A coupling is the size of eQVzz/h, for the isotope's tabulated quadrupole moment Q (Stone, IAEA, INDC(NDS)-0833, 2021). A site's number counts its element's sites in the structure's order.", "The gradient at Ni is less sure than the known error says. In our repeats of gradients over 0.3 × 10²¹ V/m² that passed our other checks, our DFT code's and VASP's sizes differed by over a quarter at 17 of 48 sites of Ni and 12 of 44 of Ir, against 4% of all others."], "caution": "Some of these results are doubtful; see the notes after them.", "values": {"sites": {"La1": {"Vzz_1e21_V_per_m2": -4.62, "asymmetry": 0.69, "Vzz_axis": "at 40° to its shortest bond (to Ni)", "isotope": "139La", "quadrupole_coupling_size_MHz": 23.0, "highest_NQR_line_MHz": 4.69}, "La2": {"Vzz_1e21_V_per_m2": -7.43, "asymmetry": 0.1, "Vzz_axis": "at 63° to its shortest bond (to Ni)", "isotope": "139La", "quadrupole_coupling_size_MHz": 37.0, "highest_NQR_line_MHz": 7.93}, "Ni": {"Vzz_1e21_V_per_m2": 6.63, "asymmetry": 0.85, "isotope": "61Ni", "quadrupole_coupling_size_MHz": 26.0, "highest_NQR_line_MHz": 14.5}, "Zn": {"Vzz_1e21_V_per_m2": -5.86, "asymmetry": 0.59, "isotope": "67Zn", "quadrupole_coupling_size_MHz": 17.3, "highest_NQR_line_MHz": 4.9}}}, "structure": {"cell": {"a": 11.224, "b": 3.961, "c": 7.877, "beta": 109.42}, "sites": [["La", "2a", 0, 0, 0], ["La", "4i", 0.1934, 0, 0.6777], ["Ni", "4i", 0.3153, 0, 0.075], ["Zn", "4i", 0.4772, 0, 0.66]], "relaxed_in": "r²SCAN", "starting_structure": "a calculated one from the Alexandria database"}, "ground_state": {"method": "r²SCAN", "program": "our DFT code", "energy_above_hull_meV_per_atom": 11, "magnetic_order": "none"}, "notes_on_the_results": {"notes": ["At Ni and Zn, a coarser mesh of k-points may change the gradient by up to a quarter, or by 0.04 × 10²¹ V/m² where it is small.", "Where the asymmetry is near 1, Vzz's sign and axis say little."]}, "run_times": {"this_property": ["Our DFT code, r²SCAN single point with electric field gradients, 2 runs (7 atoms): 19 s (1,152 k-points) and 41 s (2,880 k-points) on 16 vCPUs (AMD EPYC)."]}}